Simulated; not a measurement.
{"formula": "Y2FeSbO7", "space_group": "Imma", "property": "lattice thermal conductivity", "of": {"temperature_K": 300}, "method": {"name": "the phonons' Boltzmann equation with three-phonon, four-phonon and isotope scattering but none by spins, and wave-like tunnelling between branches, on forces from r²SCAN+U", "program": "The DFT code, phono3py 4.13 and FourPhonon 1.3, with our own scripts for the force constants", "known_error": "In our test of r²SCAN near 300 K on 7 crystals with such strongly damped phonons, it was typically a factor of 1.4 from the measured value, and mostly too low. None of those was a metal or a magnet, or held hydrogen."}, "notes": ["The crystal is taken as perfectly ordered, and any mixing of its elements on one kind of site, as in a solid solution, would usually lower the conductivity, and greatly if their masses differ widely.", "The conductivity is a mean over directions, for the perfect lattice as it is at 0 K, whether or not that survives to this temperature.", "The force constants were fitted to the forces in 64 randomly displaced supercells, with Born charges found by perturbation theory with PBEsol+U, on the crystal as relaxed in that, with a U of 3.5 eV on Fe.", "The forces are those of the antiferromagnetic state that was calculated, at 0 K. Heat that the spins carry is left out, and so is their scattering of phonons. That scattering would lower the lattice's part, above all where the spins are disordered. In our test at 300 K, MnF₂, MnO and MnTe, and NiO and Fe₂O₃ with a U, came out at 0.7 to 1.4 times their measured conductivities, but Cr₂O₃ at 3.4 times.", "The strongest bonds set the cubic forces' share, which says little of a loosely held atom.", "The carriers' medians are weighted by the heat that each mode carries, and that of the free path needn't be the product of the other two. These medians follow whichever modes still carry the heat, so more scattering can raise them.", "Branches are counted from the lowest at each wavevector.", "The phonons' mesh has 250 wavevectors, and a listed mode's share of the heat is that of all its equivalent wavevectors together. The modes nearest Γ also stand for the longer waves that the mesh misses, so their shares, and those of the lowest frequencies, depend on the mesh. The four-phonon rates are sampled at random, so the lifetime and share of a mode that is scattered mostly that way can be far off.", "Tunnelling between branches is in the conductivity, and is left out of the shares of the heat and of the medians.", "An element's sites are numbered in the order in which the structure lists them.", "The heat capacity and the diffusivity too are the vibrations' alone.", "Wavevectors q are in the reciprocal axes of the conventional cell.", "The values leave out spin–orbit coupling.", "The remaining notes are on the crystal's structure and ground state.", "In our tests on oxides, the gap in r²SCAN with a U missed measured ones by 0.5 eV on average, and was about as often too wide as too narrow.", "r²SCAN+U can choose the wrong magnetic order, or give one to a crystal that really has none."], "caution": "Some of these results are doubtful; see the notes after them.", "structure": {"cell": {"a": 7.187, "b": 7.31, "c": 10.213}, "sites": [["Y", "4a", 0, 0, 0], ["Y", "4c", 0.25, 0.25, 0.25], ["Fe", "4d", 0.25, 0.25, 0.75], ["Sb", "4b", 0, 0, 0.5], ["O", "4e", 0, 0.25, 0.1268], ["O", "4e", 0, 0.25, 0.4219], ["O", "4e", 0, 0.25, 0.8377], ["O", "16j", 0.2037, 0.0354, 0.6256]], "relaxed_in": "r²SCAN+U (U = 2.5 eV on Fe)", "starting_structure": "a calculated one from the Materials Project"}, "values": {"conductivity_W_per_m_K": 2.5, "conductivity_by_axis_W_per_m_K": {"a": 2.5, "b": 2.8, "c": 2.2}, "isotopically_pure_conductivity_W_per_m_K": 2.5, "conductivity_in_100_nm_grains_W_per_m_K": 2.1, "conductivity_by_axis_within_one_100_nm_grain_W_per_m_K": {"a": 2.2, "b": 2.2, "c": 1.9}, "frequency_below_which_heat_is_carried_in_100_nm_grains_cm-1": {"50%": 82, "90%": 370}, "percent_of_heat_by_the_lowest_three_branches_in_100_nm_grains": 43, "lattice_thermal_diffusivity_mm2_per_s": 0.95, "isochoric_heat_capacity_MJ_per_m3_K": 2.62, "heat_carriers": {"median_free_path_nm": 18, "median_speed_km_per_s": 3.7, "median_lifetime_ps": 2.9, "percent_of_heat_capacity_that_carries_half_the_heat": 0.42}, "frequency_below_which_heat_is_carried_cm-1": {"50%": 76, "90%": 304}, "percent_of_heat_by_frequency_cm-1": {"0 to 50": 30, "50 to 100": 38, "100 to 150": 12, "150 to 200": 5, "200 to 250": 3, "250 to 300": 3, "300 to 350": 2, "350 to 400": 2, "400 to 450": 1, "450 to 500": 1, "over 500": 5}, "percent_of_heat_by_branch": {"1": 10, "2": 33, "3": 6, "4": 15, "5": 4, "6": 4, "7 to 66": 26}, "modes_that_carry_the_most_heat": [{"branch": 2, "at": "q = (0, 1/5, 0)", "equivalent_wavevectors": 2, "frequency_cm-1": 40, "speed_km_per_s": 4.1, "lifetime_ps": 33, "percent_of_heat": 7.7}, {"branch": 2, "at": "q = (0, 1/5, 1/5)", "equivalent_wavevectors": 4, "frequency_cm-1": 47, "speed_km_per_s": 3.9, "lifetime_ps": 18, "percent_of_heat": 5.7}, {"branch": 4, "at": "q = (1/5, 0, 0)", "equivalent_wavevectors": 2, "frequency_cm-1": 68, "speed_km_per_s": 7.0, "lifetime_ps": 6.4, "percent_of_heat": 4.4}, {"branch": 4, "at": "q = (1/5, 0, 1/5)", "equivalent_wavevectors": 4, "frequency_cm-1": 82, "speed_km_per_s": 6.8, "lifetime_ps": 4.1, "percent_of_heat": 4.1}, {"branch": 2, "at": "q = (1/5, 0, 1/5)", "equivalent_wavevectors": 4, "frequency_cm-1": 47, "speed_km_per_s": 3.8, "lifetime_ps": 12, "percent_of_heat": 3.7}, {"branch": 2, "at": "q = (0, 0, 1/5)", "equivalent_wavevectors": 2, "frequency_cm-1": 26, "speed_km_per_s": 4.0, "lifetime_ps": 28, "percent_of_heat": 3.6}, {"branch": 6, "at": "q = (1/5, 1/5, 1/5)", "equivalent_wavevectors": 8, "frequency_cm-1": 104, "speed_km_per_s": 6.0, "lifetime_ps": 2.1, "percent_of_heat": 2.9}, {"branch": 4, "at": "q = (0, 1/5, 0)", "equivalent_wavevectors": 2, "frequency_cm-1": 67, "speed_km_per_s": 6.9, "lifetime_ps": 4.5, "percent_of_heat": 2.9}], "heat_capacity_weighted_anharmonic_linewidth_percent_of_frequency": 4.9, "cubic_forces_at_classical_thermal_displacements_percent_of_harmonic": 13, "four_phonon_percent_of_heat_carrying_phonons_scattering": 18, "tunnelling_percent_of_conductivity": 25}, "ground_state": {"method": "r²SCAN+U", "program": "dft", "energy_above_hull_meV_per_atom": 0, "magnetic_order": "antiferromagnetic"}, "notes_on_the_results": {"notes": ["The conductivity would be 30% higher without four-phonon scattering, and unchanged in the relaxation-time approximation.", "Our own correction for the longest sound waves, which phono3py's mesh samples poorly, gives 15% of the conductivity.", "The grains' walls are taken to scatter every phonon. The conductivity in grains includes 0.63 W/(m K) of tunnelling, which was calculated again with the walls' scattering added to the modes' widths. The values by axis within one grain include tunnelling.", "Tunnelling isn't calculated again for the mean values without four-phonon scattering and with one isotope of each element, but is held at 0.63 W/(m K).", "By the fitted force constants, the lowest optical mode at Γ is 47 cm⁻¹, with 97% of its kinetic energy on Y (84% on Y1 and 14% on Y2); and the lowest mode of the waves that double the cell, at q = (1/2, 0, 1/2), is 52 cm⁻¹, with 98% of its kinetic energy on Y (93% on Y1). A mode can be low because its atoms are heavy, so these shares needn't show which atom is held most loosely.", "At 300 K its phonons are strongly damped. Heat then also shifts their frequencies, which is left out, and can change the value by a third or more.", "A separate calculation of its harmonic spectrum, by frozen waves, found no imaginary mode at its own wavevectors."]}, "run_times": {"this_property": ["Drawing of randomly displaced supercells: 2 s on 4 vCPUs (AMD EPYC).", "r²SCAN+U single point, 68 runs (spin-polarised): from 11 s (88 atoms, 2 k-points) to 63 s (110 atoms, 9 k-points) on 16 vCPUs (AMD EPYC), summing to 25 min.", "PBEsol+U single point (22 atoms, 48 k-points, spin-polarised): 18 s on 4 vCPUs (AMD EPYC).", "PBEsol+U single point (22 atoms, 144 k-points, spin-polarised): 15 s on 16 vCPUs (AMD EPYC).", "PBEsol+U relaxation (22 atoms, 48 k-points, spin-polarised, 5 steps): 13 s on 16 vCPUs (AMD EPYC).", "PBEsol+U single point with band energies, 3 runs (22 atoms, 144 k-points, spin-polarised): from 16 s (bands at 15 k-points) to 25 s (bands at 79 k-points) on 16 vCPUs (AMD EPYC), summing to 59 s.", "PBEsol+U DFPT permittivity and Born charges with their ground state (22 atoms, 4×4×4 k-mesh, further k-points of its own for the field's response, spin-polarised): 92 s on 16 vCPUs (AMD EPYC).", "phono3py and FourPhonon, phonon Boltzmann transport with three-phonon scattering and randomly sampled four-phonon processes, after a fit of force constants to given forces (22 atoms, 250 three-phonon q-points): 4.2 min on 16 vCPUs (AMD EPYC).", "Together these used 8.6 vCPU-hours."]}}